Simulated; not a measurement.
{"fragment": "SiBrN(CH3)2", "formula": "SiC2H6NBr", "face": "HfSi(210)", "about": "Part of a network of reactions for the thermal atomic layer deposition of HfSi on itself. The slab was cut from the crystal at rev-vdW-DF2's lattice (a = 6.878, b = 3.778, c = 5.234 Å), and is 6.0 Å thick, with its lowest 42% of atoms held and Si outermost. In rev-vdW-DF2 it had the lowest surface energy of 39 endings of 9 low-index faces that aren't polar, each in its smallest cell, at chemical potentials midway between those of the film's equilibria with its two neighbouring solids. In rev-vdW-DF2's tests of this slab with Cl, CO and an adatom, a finer k-mesh than the energies' moved an energy of adsorption by up to 0.004 eV (0.2%), a wider cell (where the site was the same) by 0.009 eV (0.5%), and more held layers by 0.07 eV (4.1%), where the percentages are of those energies' mean size.", "method": "Plane-wave PAW DFT. rev-vdW-DF2 made the structures and vibrations, from starts that learned potentials proposed, and r²SCAN+rVV10, optB88-vdW and RPBE are single points on those structures. optB88-vdW is close kin to rev-vdW-DF2, so their agreement shows little, and RPBE has no dispersion, so it binds large fragments too weakly. A star marks what is adsorbed. Each fragment is alone in its cell on a clean face, where a film that grows is crowded and rough. Energies are electronic, with no zero-point energy unless they say so. The slab is Hf24Si24, with its lowest 20 atoms held, in a cell of 1.07 nm² by 25 Å, with a dipole correction. Its k-mesh is 2×2 shifted for structures and 3×3 for energies, which are extrapolated from a Gaussian smearing of 0.2 eV. Each energy had a search for lower electronic states. rev-vdW-DF2's also tested for a magnet, and the other methods have spin only where it found one. Free molecules and solids were relaxed in rev-vdW-DF2 too, in cells and meshes of their own, and each method has one cutoff for them and the slab. Atoms count as bonded within 1.22 times the sum of their covalent radii plus 0.1 Å, and hollows of different stacking aren't told apart. Wavenumbers are with the slab held still, so by the reduced mass the stretch of a bond to one of its atoms is too low, by up to about half where that atom is much the lighter.", "search": "The learned potential PET-MAD relaxed 112 starts, which were made by docking it at random sites. It then tried 96 changes to the lowest. Another learned potential relaxed 144 more starts. DFT relaxed 5 of the proposed structures.", "known_errors": ["Against 9 binding energies of H, O and small molecules on Ru, Rh and Ir, derived from measurements, the mean absolute error was 0.33 eV (29% of the mean size) in rev-vdW-DF2, 0.49 (43%) in r²SCAN+rVV10, 0.33 (29%) in optB88-vdW and 0.29 (25%) in RPBE. In rev-vdW-DF2, all of them were too strong. RPBE's error is mostly that of NH₃ and two alkanes, which it binds too weakly or not at all. In rev-vdW-DF2, 7 differences between them of over 0.2 eV (0.61 on average) were 25% off, and 100% had the right sign. So rev-vdW-DF2 missed our pass mark (0.2 eV and 25%, with differences under 50% off and 85% right in sign). Trends between faces are barely tested. No measured case had a halogen, a precursor or a large ligand, or was on Mo or a compound.", "A random 75 early fragments were searched again, about three times as hard and from another seed. In rev-vdW-DF2 that found a state over 0.1 eV lower (3% of a mean formation energy) in 6 of them, by at most 0.8 eV. The larger ones among them had had about 50 to 65 starts on PET-MAD, where later ones have 112."], "first_starts_that_became_something_else_on_PET-MAD": {"SiN(CH3)2* + Br*": 46}, "formation_energy_eV": {"reaction": "2 CH4(g) + NH3(g) + SiH4(g) + HBr(g) → SiBrN(CH3)2* + 5 H2(g)", "rev-vdW-DF2": -0.98, "r²SCAN+rVV10": -0.7, "optB88-vdW": -1.02, "RPBE": 0.89, "range": "1.91 eV, 213% of their mean size (0.32 eV without RPBE)", "signs": "differ, but only by RPBE's"}, "in_rev-vdW-DF2": {"bonded": "N to 1 Hf; Si to 2 Hf and 1 Si; Br to 1 Hf", "bonds_to_the_slab_Å": {"N5–Hf(s)": [2.44], "Si10–Hf(s)": [2.54, 3.0], "Si10–Si(s)": [2.72], "Br11–Hf(s)": [2.85]}, "own_bonds_Å": {"C1–N5": 1.49, "N5–C6": 1.48, "N5–Si10": 1.85, "Si10–Br11": 2.5}, "bader_charge_e": -0.64, "bader_charges_e": {"C1": 0.28, "N5": -1.41, "C6": 0.29, "Si10": 0.71, "Br11": -0.6}, "work_function_eV": {"clean": 4.4, "with_it": 3.95}, "d_band_centre_of_the_bonded_atoms_when_clean_eV": 1.4, "largest_move_of_a_slab_atom_Å": 0.19, "wavenumbers_cm-1": "56 66 88 92 128 147 169 189 229 254 286 310 376 416 557 885 1004 1076 1088 1130 1202 1381 1407 1419 1426 1438 1447 2902 2906 2968 2977 3004 3013", "poses_and_their_eV_above_it_on_the_structures_mesh": [["N to 1 Hf; Si to 2 Hf and 1 Si; Br to 1 Hf", 0.0], ["N to 1 Hf; Si to 2 Hf and 1 Si", 0.05], ["N to 1 Hf; Si to 2 Hf and 1 Si; Br to 1 Hf", 0.16], ["Si to 2 Hf and 1 Si; Br to 1 Hf", 0.35]], "structure_Å": "C1 0.00 0.00 2.96; H2 -0.85 0.70 3.00; H3 0.19 -0.40 3.97; H4 0.89 0.55 2.61; N5 -0.33 -1.10 2.01; C6 -1.41 -1.92 2.61; H7 -2.30 -1.29 2.76; H8 -1.08 -2.33 3.58; H9 -1.67 -2.76 1.95; Si10 1.19 -1.94 1.38; Br11 1.19 -4.20 2.45; Hf(s) -0.69 -0.26 -0.26; Si(s) -0.14 -2.81 -0.83; Hf(s) 2.34 -1.58 -0.86; Hf(s) 1.69 -4.85 -0.29"}, "run_times": ["a search for a fragment's poses with the learned potential PET-MAD (59 atoms): 410 s on 16 vCPUs (Intel Xeon).", "relaxations with a learned potential, and not DFT (59 atoms): 7 s on one shared H100.", "rev-vdW-DF2 relaxation of a slab, 6 runs (48 to 59 atoms): 69 to 299 s each on 16 vCPUs (AMD EPYC, Intel Xeon).", "rev-vdW-DF2 single point on a slab, with a search for lower electronic states, 4 runs (48 to 59 atoms): 46 to 357 s each on 16 vCPUs (AMD EPYC, Intel Xeon).", "r²SCAN+rVV10 single point on a slab, with a search for lower electronic states, 2 runs (48 to 59 atoms): 94 to 249 s each on 16 vCPUs (AMD EPYC, Intel Xeon).", "optB88-vdW single point on a slab, with a search for lower electronic states, 2 runs (48 to 59 atoms): 55 to 79 s each on 16 vCPUs (AMD EPYC, Intel Xeon).", "RPBE single point on a slab, with a search for lower electronic states, 2 runs (48 to 59 atoms): 33 to 116 s each on 16 vCPUs (AMD EPYC, Intel Xeon).", "rev-vdW-DF2 force constants of an adsorbate by finite differences in the DFT code, 2 runs (59 atoms): 916 to 1,071 s each on 16 vCPUs (Intel Xeon)."]}